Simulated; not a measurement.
{"formula": "NiPdUO6", "space_group": "P4_2nm", "property": "altermagnetism and spin splitting", "method": {"name": "r²SCAN+U (U = 2.4 eV on Ni and 1 eV on uranium)", "program": "dft", "known_error": "Its classing of a given order agreed with a second analysis for all 137 antiferromagnets in our tests, so it is as sure as the calculated order and structure."}, "notes": ["These values belong to the calculated collinear order, which may well not be the real one, and another order would have others.", "In the calculated order, spins are opposed in half of the Ni–Ni pairs at 4.74 Å and in half at 5.78 Å. The real crystal's pattern can be another.", "The values leave out spin–orbit coupling.", "The remaining notes are on the crystal's structure and ground state.", "In our tests on oxides of divalent Mn or Ni, the gap in r²SCAN with a U was mostly too narrow, by up to 1.8 eV.", "r²SCAN+U can choose the wrong magnetic order, or give one to a crystal that really has none."], "structure": {"cell": {"a": 4.744, "c": 9.408}, "sites": [["Ni", "2a", 0, 0, 0], ["Pd", "2a", 0, 0, 0.3345], ["U", "2a", 0, 0, 0.6688], ["O", "4c", 0.1871, 0.1871, 0.1709], ["O", "4c", 0.1947, 0.1947, 0.4985], ["O", "4c", 0.2016, 0.2016, 0.8351]], "relaxed_in": "r²SCAN+U (U = 2.4 eV on Ni and 1 eV on uranium)", "starting_structure": "a calculated one from the Alexandria database"}, "values": {"is_altermagnet": false, "largest_spin_moment_within_a_sphere_μB": 1.67, "best_other_order_less_best_altermagnet_meV_per_magnetic_atom": -4.3}, "ground_state": {"method": "r²SCAN+U", "program": "dft", "energy_above_hull_meV_per_atom": 20, "magnetic_order": "antiferromagnetic"}, "notes_on_the_results": {"notes": ["It isn't an altermagnet, since a translation takes one spin's atoms to the other's, which makes the two spins' bands the same at every k-point. Of the orders that were searched, the best altermagnet lies 4.3 meV per Ni higher. That compares the best order of each sort on the structure and k-points of the search's rougher runs, and so leaves out what each gains by relaxing."]}}